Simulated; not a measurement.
{"formula": "ScPd2Ga2Sn", "space_group": "P-3m1", "property": "Bader charges", "method": {"name": "r²SCAN, with Bader's analysis of the density", "program": "our DFT code", "known_error": "In our tests on over 100 crystals, our DFT code's and VASP's mean charges of an element differed by 0.01 e in the median, and by about 0.3 e at most, in perchlorates, where our DFT code's match a calculation with all the electrons."}, "notes": ["A Bader charge is not an oxidation state: in a salt it's usually smaller, and in an alloy it also counts how the atoms share the space.", "Our own script averages the atoms' charges, and gives any maximum of the density on a bond between two like atoms of a non-metal or metalloid to those atoms.", "Electrons between the atoms, as in an electride, count as an atom's unless the density has a maximum there.", "The values leave out spin–orbit coupling.", "The remaining notes are on the crystal's structure and ground state.", "r²SCAN puts grey tin, the reference for Sn, about 0.1 eV per atom too far below white tin, the metal (against the real difference in Mehl et al., arXiv:2010.07168). So a metal's formation energy can be about 0.1 eV too high for each Sn atom, as our fit to measured intermetallics also finds, with a wide scatter. That changes its energy above the hull only where elemental Sn is a competing phase."], "structure": {"cell": {"a": 4.452, "c": 6.113}, "sites": [["Sc", "1a", 0, 0, 0], ["Pd", "2d", "1/3", "2/3", 0.2494], ["Ga", "2d", "1/3", "2/3", 0.7986], ["Sn", "1b", 0, 0, 0.5]], "relaxed_in": "r²SCAN", "starting_structure": "a calculated one from the Alexandria database"}, "values": {"mean_charges_e": {"Sc": 1.51, "Pd": -0.92, "Ga": 0.07, "Sn": 0.18}, "mean_basin_volumes_Å3": {"Sc": 10.8, "Pd": 20.5, "Ga": 15.8, "Sn": 21.6}}, "ground_state": {"method": "r²SCAN", "program": "our DFT code", "energy_above_hull_meV_per_atom": 117, "magnetic_order": "none"}, "run_times": {"this_property": ["Our DFT code, r²SCAN single point with Bader charges (6 atoms, 972 k-points): 28 s on 4 vCPUs (Intel Xeon)."]}}